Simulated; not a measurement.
{"formula": "Hg3CdTe4", "space_group": "P-43m", "property": "surface energy and work function", "of": {"face": "(2 1 0)", "terminations": ["half a plane of Te, with 2 Hg at 0.73 Å beneath it as cut", "half a plane of Te, with HgCd at 0.73 Å beneath it as cut"]}, "method": {"name": "r²SCAN+rVV10 on a slab", "program": "dft", "known_error": "In our r²SCAN tests, work functions were 0.2 eV too low on average and up to 0.7 (37 faces of 16 crystals), and five elements' mean surface energies within 21% of measurement; compounds' are untested."}, "notes": ["The surface stress is rough: in our test on one face of a metal, it went from 0.8 to 1.9 N/m with the mesh and the thickness.", "The cut leaves half of one plane on each side, and a face that ends in a whole plane can have very different values.", "The cut breaks 7.4 Hg–Te (2.83 Å) and 1.1 Cd–Te (2.82 Å) bonds per nm², for the two new faces together.", "The slab's two sides differ, so its energy and stress are their means, and any pair of numbers is in the order of the terminations.", "The slab is bare and stoichiometric. A learned potential (PET-OMat) chose its cut and starting positions, from which r²SCAN+rVV10 relaxed it, with its middle held. A reconstruction may have been missed, and no other thickness was tried.", "The values leave out spin–orbit coupling."], "caution": "Some of these results are doubtful; see the notes after them.", "structure": {"cell": {"a": 6.525}, "sites": [["Hg", "3c", 0, 0.5, 0.5], ["Cd", "1a", 0, 0, 0], ["Te", "4e", 0.2496, 0.2496, 0.2496]], "relaxed_in": "r²SCAN+rVV10", "starting_structure": "a calculated one from the Materials Project", "slab": {"atoms": 32, "thickness_A": 11.7, "surface_cell": {"a": 6.52, "b": 14.59, "gamma": 90.0}}}, "values": {"mean_surface_energy_J_per_m2": 0.39, "work_function_eV": null, "mean_tensile_surface_stress_averaged_over_directions_N_per_m": 0.2, "outer_atoms_move_out_from_slab_middle_A": [{"Te": -0.08}, {"Te": 0.0}]}, "ground_state": {"method": "r²SCAN+rVV10", "program": "dft", "energy_above_hull_meV_per_atom": 4, "magnetic_order": "none"}, "notes_on_the_results": {"notes": ["The crystal has next to no gap, but the slab has one of 0.80 eV, and its Fermi level is taken at the middle of that. So its levels are unreliable, and aren't given as values.", "Relaxing moves Hg atoms by up to 1.3 Å, so the values are of a face that has rearranged, and may no longer end as it was cut.", "The atoms of so soft a crystal can stay where the learned potential left them, with forces under the limit, so the outer atoms' moves are unsure.", "Another cut of this face gives 0.36 J/m², as the mean of its two sides.", "Another cut of this face gives 0.41 J/m².", "The remaining notes are on the crystal's structure and ground state.", "The ground state's bands, in r²SCAN+rVV10, touch or overlap only slightly, and that functional can close a real gap."]}, "run_times": {"this_property": ["The learned potential PET-OMat, first guess at the structure, which DFT may not use (8 atoms): 11 s on 4 vCPUs (Intel Xeon).", "The learned potential PET-OMat, screening and relaxations of candidate slabs, 3 runs (at most 112 atoms): from 45 s (1 face) to 2.8 min (9 faces) on 16 vCPUs (AMD EPYC), summing to 5.2 min.", "r²SCAN+rVV10 relaxation in a fixed cell (16 atoms, 36 k-points, cell with vacuum, 7 steps): 4 s on one H100 GPU.", "r²SCAN+rVV10 relaxation in a fixed cell, 4 runs (cell with vacuum): from 95 s (24 atoms, 24 k-points, 4 steps) to 5.9 min (64 atoms, 9 k-points, 8 steps) on 16 vCPUs, summing to 15 min.", "r²SCAN+rVV10 single point, 4 runs: from 54 s (16 atoms, 81 k-points, cell with vacuum) to 3.4 min (8 atoms, 810 k-points) on 4 vCPUs (Intel Xeon), summing to 7.4 min.", "r²SCAN+rVV10 single point, 5 runs: from 1.9 min (32 atoms, 36 k-points, cell with vacuum) to 3.4 min (64 atoms, 20 k-points, cell with vacuum) on 16 vCPUs (AMD EPYC), summing to 12 min.", "r²SCAN+rVV10 single point with band energies (16 atoms, 81 k-points, bands at 11 k-points, cell with vacuum): 4 s on one H100 GPU.", "r²SCAN+rVV10 single point with band energies, 4 runs (cell with vacuum): from 92 s (24 atoms, 54 k-points, bands at 14 k-points) to 6.0 min (64 atoms, 20 k-points, bands at 12 k-points) on 16 vCPUs (AMD EPYC), summing to 14 min.", "Together these used 13 vCPU-hours and 8 s of an H100.", "These runs were for 5 cuts of its faces together."]}}